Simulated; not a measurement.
{"conductor": "Cu2Al3 (D513)", "space_group": "P-3m1 (164)", "shape": "a free-standing (0001) film with both faces ending in Al that, as cut, lies 0.95 Å above the next layer, of Cu", "atoms_in_the_bare_cut's_repeat": "Al3Cu2", "nominal_thickness_nm_at_r²SCAN's_lattice": 0.5, "series": ["The (0001) films of Cu2Al3 (D513) with both faces ending in Al that, as cut, lies 0.95 Å above the next layer, of Cu"], "about": "The ballistic conductance counts the channels that are open along the current, with the atoms at rest. It's the most that this perfect periodic structure could pass, with ideal contacts, and isn't a resistivity: a real line conducts far less once it's longer than a mean free path, and roughness can scatter its surface's states most.", "method": "Plane-wave PAW DFT in VASP, in r²SCAN, PBEsol and RPBE, at 450 eV, with the datasets Al and Cu, about 15 Å of vacuum and no dipole correction. The structure is r²SCAN's, and in PBEsol and RPBE it's scaled evenly to that method's own bulk volume, without being relaxed again. The self-consistent run, which gives the work function, has a Gaussian smearing of 0.06 eV, and k-points that span 60 Å or more. In its fixed potential we took the bands and their slopes at 460 k-points in r²SCAN, on a mesh that is 3 times as fine near the Fermi level. Our own script then continued each level linearly across its cell of that mesh, found the chemical potential at 300 K, and averaged the number of open channels over the electrons' energies. The bulk's values are calculated likewise, along the same direction. The nominal thickness is that of a layer that holds the conductor's atoms at the bulk's mean volume for an atom. The excess energy is at 0 K, over as much of the bulk crystal as its atoms make. 1 fΩ m² is 10⁻¹⁵ Ω m², and one quantum is 77.5 µS.", "structure_found_by": "It's a flat cut through the crystal. It keeps r²SCAN's bulk lattice along its plane, in the shortest repeat. PBEsol relaxed all its atoms, both as cut and from a shaken start with no symmetry. The shaken one ended no lower, to within 4 meV, so r²SCAN then relaxed the other. Longer repeats and other packings weren't searched, so it needn't be the lowest form, and a real film might reconstruct or break up. r²SCAN's relaxation has 0.1 eV of smearing, and k-points that span 40 Å or more. With those it also tried a start with parallel moments and one with mixed signs. No moment of 0.1 μB stayed that lowers the cell by 3 meV, so the final runs start with no spin. r²SCAN was also searched again with its final run's settings, from parallel and mixed moments, and the lowest settled state is taken if it's over 3 meV lower, in that method alone and with no further relaxation.", "tests": "Our sums gave free electrons' exact conductance within 1% in one, two and three dimensions, but they can miscount at a node or a small gap, usually upwards, unless the mesh there is very fine. Several metals' bulk conductances are within about 1% of those that a second code, our DFT code, gave by another method, and CoSi's and CuAl2's within 3%. A finer mesh moved most tested bulks' by at most about 1%. In seven films, of Cu, Ru, Mo, NiAl, MoP, CoSi and NbAs, a cutoff of 600 eV, 5 Å more vacuum, denser k-points or a finer mesh for the bands moved r²SCAN's conductance by at most 1.1%, its excess energy by 0.4% and its work function by 0.03 eV (0.7%). ", "lab_check": "The conductance hasn't been checked against measurements. The work functions missed our check, on 24 clean faces of ten elements, in films of 1.5 nm or more, against Derry, Kern and Worth's recommended values (as arXiv:1902.07811 quotes them). On average r²SCAN's were 0.28 eV (5.9%) off, PBEsol's 0.20 eV (4.2%) and RPBE's 0.41 eV (8.7%), mostly too low, where our mark was 5%. Their changes between faces were 38 to 43% off, against a mark of 35%, though about 89% had the right sign.", "results": {"r²SCAN": {"ballistic_conductance_along": {"[11-20]": {"in_quanta_of_2e2_over_h_per_nm_of_width": 7.39, "per_area_of_the_cross_section_per_fOhm_m2": 1.15, "the_bulk's_per_fOhm_m2": 0.547, "over_the_bulk's": 2.1, "quanta_with_the_chemical_potential_shifted_by_eV": {"-0.2": 7.51, "-0.1": 7.53, "+0.1": 6.62, "+0.2": 5.82}, "conductivity_over_the_bulk's_if_all_states_had_one_lifetime": 2.08}, "[1-100]": {"in_quanta_of_2e2_over_h_per_nm_of_width": 7.41, "per_area_of_the_cross_section_per_fOhm_m2": 1.15, "the_bulk's_per_fOhm_m2": 0.558, "over_the_bulk's": 2.06, "quanta_with_the_chemical_potential_shifted_by_eV": {"-0.2": 7.59, "-0.1": 7.61, "+0.1": 6.63, "+0.2": 5.86}, "conductivity_over_the_bulk's_if_all_states_had_one_lifetime": 2.08}}, "density_of_states_at_the_chemical_potential_per_eV_and_atom_of_the_conductor": 0.442, "the_bulk's_density_of_states": 0.19, "work_function_eV": 4.42, "excess_energy_eV_per_atom": 0.477, "excess_energy_per_nominal_surface_J_m2": 1.31}, "PBEsol": {"lengths_scaled_by": 1.0001, "ballistic_conductance_along": {"[11-20]": {"in_quanta_of_2e2_over_h_per_nm_of_width": 7.25, "per_area_of_the_cross_section_per_fOhm_m2": 1.13, "the_bulk's_per_fOhm_m2": 0.58, "over_the_bulk's": 1.94, "quanta_with_the_chemical_potential_shifted_by_eV": {"-0.2": 7.41, "-0.1": 7.41, "+0.1": 6.42, "+0.2": 5.75}, "conductivity_over_the_bulk's_if_all_states_had_one_lifetime": 1.96}, "[1-100]": {"in_quanta_of_2e2_over_h_per_nm_of_width": 7.32, "per_area_of_the_cross_section_per_fOhm_m2": 1.14, "the_bulk's_per_fOhm_m2": 0.591, "over_the_bulk's": 1.92, "quanta_with_the_chemical_potential_shifted_by_eV": {"-0.2": 7.53, "-0.1": 7.52, "+0.1": 6.48, "+0.2": 5.82}, "conductivity_over_the_bulk's_if_all_states_had_one_lifetime": 1.96}}, "density_of_states_at_the_chemical_potential_per_eV_and_atom_of_the_conductor": 0.46, "the_bulk's_density_of_states": 0.234, "work_function_eV": 4.36, "excess_energy_eV_per_atom": 0.472, "excess_energy_per_nominal_surface_J_m2": 1.3}, "RPBE": {"lengths_scaled_by": 1.0197, "ballistic_conductance_along": {"[11-20]": {"in_quanta_of_2e2_over_h_per_nm_of_width": 6.68, "per_area_of_the_cross_section_per_fOhm_m2": 1.02, "the_bulk's_per_fOhm_m2": 0.608, "over_the_bulk's": 1.67, "quanta_with_the_chemical_potential_shifted_by_eV": {"-0.2": 6.97, "-0.1": 6.91, "+0.1": 5.65, "+0.2": 5.37}, "conductivity_over_the_bulk's_if_all_states_had_one_lifetime": 1.71}, "[1-100]": {"in_quanta_of_2e2_over_h_per_nm_of_width": 6.8, "per_area_of_the_cross_section_per_fOhm_m2": 1.04, "the_bulk's_per_fOhm_m2": 0.618, "over_the_bulk's": 1.68, "quanta_with_the_chemical_potential_shifted_by_eV": {"-0.2": 7.11, "-0.1": 7.08, "+0.1": 5.78, "+0.2": 5.47}, "conductivity_over_the_bulk's_if_all_states_had_one_lifetime": 1.71}}, "density_of_states_at_the_chemical_potential_per_eV_and_atom_of_the_conductor": 0.488, "the_bulk's_density_of_states": 0.274, "work_function_eV": 4.27, "excess_energy_eV_per_atom": 0.377, "excess_energy_per_nominal_surface_J_m2": 1.0}}, "agreement_on_the_conductance_per_area": {"[11-20]": {"range_across_methods_as_percent_of_their_mean": 12, "it_is": "above the bulk's in every method"}, "[1-100]": {"range_across_methods_as_percent_of_their_mean": 10, "it_is": "above the bulk's in every method"}}, "inside_the_film": {"about": "In r²SCAN. The shares of the conductance along [11-20] weigh each state by its projections on the atoms' spheres, which favour d orbitals.", "layers": 5, "spacings_of_the_top_layers_in_the_bulk_and_here_A": [[0.95, 0.719], [0.798, 0.942], [0.798, 0.942]], "percent_of_the_conductance_by_layer_from_the_top": [["Al", 17.1], ["Cu", 29.0], ["Al", 7.9], ["Cu", 29.0], ["Al", 17.1]]}, "structure_in_r²SCAN": {"repeat_A": [[4.0963, 0.0, 0.0], [2.0481, 3.5475, 0.0]], "currents'_directions": {"[11-20]": [1.0, 0.0, 0.0], "[1-100]": [0.0, -1.0, 0.0]}, "atoms_A": [["Al", 4.096, 2.365, 7.588], ["Cu", 2.048, 1.182, 8.308], ["Al", 6.144, 3.547, 9.25], ["Cu", 4.096, 2.365, 10.192], ["Al", 2.048, 1.182, 10.912]]}, "run_times": ["r²SCAN relaxation of a bulk crystal, in VASP, 2 runs (5 atoms): 97 to 263 s each on 16 vCPUs (AMD EPYC).", "r²SCAN bands of a bulk crystal, in VASP (5 atoms): 396 s on 32 vCPUs (AMD EPYC).", "PBEsol relaxation of a bulk crystal, in VASP, 2 runs (5 atoms): 46 to 96 s each on 16 vCPUs (AMD EPYC).", "PBEsol bands of a bulk crystal, in VASP (5 atoms): 164 s on 32 vCPUs (AMD EPYC).", "RPBE relaxation of a bulk crystal, in VASP, 2 runs (5 atoms): 24 to 106 s each on 16 vCPUs (Intel Xeon).", "RPBE bands of a bulk crystal, in VASP (5 atoms): 156 s on 32 vCPUs (AMD EPYC).", "PBEsol relaxation of a film, in VASP, 2 runs (5 atoms): 54 to 101 s each on 16 vCPUs (AMD EPYC).", "r²SCAN relaxation of a film, in VASP (5 atoms): 97 s on 16 vCPUs (Intel Xeon).", "r²SCAN single point of a film, in VASP, 4 runs (5 atoms): 115 to 247 s each on 16 vCPUs (AMD EPYC, Intel Xeon).", "r²SCAN bands of a film, in VASP (5 atoms): 1,376 s on 16 vCPUs (AMD EPYC).", "r²SCAN single point of a bulk crystal, in VASP (5 atoms): 118 s on 16 vCPUs (Intel Xeon).", "PBEsol bands of a film, in VASP (5 atoms): 300 s on 16 vCPUs (Intel Xeon).", "PBEsol single point of a bulk crystal, in VASP (5 atoms): 45 s on 16 vCPUs (AMD EPYC).", "RPBE bands of a film, in VASP (5 atoms): 362 s on 16 vCPUs (AMD EPYC).", "RPBE single point of a bulk crystal, in VASP (5 atoms): 42 s on 16 vCPUs (AMD EPYC)."]}